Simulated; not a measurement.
{"formula": "BaCaO2", "space_group": "Pnma", "property": "surface energy and band edges", "of": {"face": "(1 0 2)", "termination": "Ba, with O at 0.15 Å, Ba at 0.30 Å and O at 0.55 Å beneath it as cut"}, "method": {"name": "r²SCAN on a slab, with HSE06 for the band edges that are marked so", "program": "dft", "known_error": "In our tests on ten faces, ionisation energies were on average 0.4 eV off in HSE06 and 0.8 in r²SCAN, and up to 1.1 and 1.7 too low (MgO), and seven faces' affinities 0.3 and 0.4 eV off on average, and up to 0.9 and 1.2; the surface energy is untested."}, "notes": ["The band edges are the crystal's own, and leave out the face's states in the gap.", "The cut breaks 12.4 Ba–O (2.78 to 2.95 Å) and 6.2 Ca–O (2.32 to 2.43 Å) bonds per nm², for the two new faces together.", "The slab is bare and stoichiometric. A learned potential (PET-OMat) chose its cut and starting positions, from which r²SCAN relaxed it, with its middle held. A reconstruction may have been missed.", "The remaining notes are on the crystal's structure and ground state.", "The gap in r²SCAN is typically 20 to 30% too narrow, by our tests."], "caution": "Some of these results are doubtful; see the notes after them.", "values": {"surface_energy_J_per_m2": 0.76, "ionisation_energy_eV": 3.48, "electron_affinity_eV": 0.17, "ionisation_energy_hse06_eV": 4.08, "electron_affinity_hse06_eV": -0.18, "gap_at_face_eV": 2.51, "filled_surface_states_above_valence_top_eV": 0.15, "empty_surface_states_below_conduction_bottom_eV": 0.64, "tensile_surface_stress_averaged_over_directions_N_per_m": 1.0, "outer_atoms_move_out_from_slab_middle_A": {"Ba": -0.12}}, "structure": {"cell": {"a": 6.256, "b": 3.713, "c": 12.127}, "sites": [["Ba", "4c", 0.0896, 0.25, 0.1421], ["Ca", "4c", 0.413, 0.25, 0.8926], ["O", "4c", 0.1561, 0.25, 0.752], ["O", "4c", 0.2158, 0.25, 0.4817]], "relaxed_in": "r²SCAN", "starting_structure": "a calculated one from the Materials Project", "slab": {"atoms": 80, "thickness_A": 21.8, "surface_cell": {"a": 3.71, "b": 17.42, "gamma": 90.0}}}, "ground_state": {"method": "r²SCAN", "program": "dft", "energy_above_hull_meV_per_atom": 59, "magnetic_order": "none"}, "notes_on_the_results": {"notes": ["The lowest of the face's empty states lies only 0.81 eV under the vacuum level, and so may reach well outside the face."]}, "run_times": {"this_property": ["The learned potential PET-OMat, first guess at the structure, which DFT may not use (16 atoms): 10 s on 4 vCPUs (Intel Xeon).", "The learned potential PET-OMat, screening and relaxations of candidate slabs, 3 runs (at most 128 atoms): from 35 s (1 face) to 6.7 min (13 faces) on 16 vCPUs, summing to 10 min.", "r²SCAN relaxation in a fixed cell, 6 runs (cell with vacuum): from 9 s (16 atoms, 15 k-points, 5 steps) to 52 s (48 atoms, 10 k-points, 8 steps) on 16 vCPUs (AMD EPYC), summing to 2.8 min.", "r²SCAN single point, 6 runs (cell with vacuum): from 13 s (32 atoms, 10 k-points) to 56 s (80 atoms, 12 k-points) on 16 vCPUs (AMD EPYC), summing to 2.9 min.", "r²SCAN single point, 7 runs: from 10 s (16 atoms, 8 k-points, cell with vacuum) to 35 s (48 atoms, 4 k-points, cell with vacuum) on 4 vCPUs (AMD EPYC), summing to 2.1 min.", "r²SCAN single point with band energies, 3 runs (cell with vacuum): from 22 s (32 atoms, 24 k-points, bands at 26 k-points) to 1.7 min (80 atoms, 12 k-points, bands at 21 k-points) on 16 vCPUs (AMD EPYC), summing to 3.4 min.", "r²SCAN single point with band energies, 2 runs (16 atoms, 30 k-points, bands at 1 k-point): 7 to 8 s each on 4 vCPUs (AMD EPYC).", "HSE06 single point with band energies (16 atoms, 30 k-points, bands at 1 k-point): 14 s on 16 vCPUs (AMD EPYC).", "HSE06 single point, 3 runs (cell with vacuum): from 12 s (16 atoms, 8 k-points) to 72 s (48 atoms, 4 k-points) on 16 vCPUs (AMD EPYC), summing to 2.5 min.", "Together these used 6.1 vCPU-hours.", "These runs were for 3 cuts of its faces together."]}}